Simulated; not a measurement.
{"formula": "Rh", "space_group": "Fm-3m", "property": "lattice thermal conductivity", "of": {"temperature_K": 600}, "method": {"name": "the phonons' Boltzmann equation with three-phonon, four-phonon and isotope scattering but none by electrons, and wave-like tunnelling between branches, on forces from r²SCAN", "program": "The DFT code, phono3py 4.13 and FourPhonon 1.3, with our own scripts for the force constants", "known_error": "In our test on six metals, against the lattice's part in published calculations that have the electrons' scattering, three came within 15% and three were about 2 to 4 times too high, and four carbides and nitrides that we checked for their high values were 4 to 9 times too high."}, "notes": ["The conductivity is a mean over directions, for the perfect lattice as it is at 0 K, whether or not that survives to this temperature.", "The force constants were fitted to the forces in 66 randomly displaced supercells.", "In r²SCAN the crystal has no gap, or one of under 0.1 eV. Heat that electrons carry, which is most of a good metal's, is left out, and so is their scattering of phonons. In our test, InAs, InSb and black phosphorus, whose calculated gaps are under 0.1 eV, came within 13% of their measured conductivities. Cu, TiC and θ-TaN came within 15% of the lattice's part in published calculations that have that scattering, but W was 4 times as high. Al was about 2 to 3.5 times as high as published even without it.", "The strongest bonds set the cubic forces' share, which says little of a loosely held atom.", "The carriers' medians are weighted by the heat that each mode carries, and that of the free path needn't be the product of the other two. These medians follow whichever modes still carry the heat, so more scattering can raise them.", "Branches are counted from the lowest at each wavevector.", "The phonons' mesh has 29,791 wavevectors, and a listed mode's share of the heat is that of all its equivalent wavevectors together. The modes nearest Γ also stand for the longer waves that the mesh misses, so their shares, and those of the lowest frequencies, depend on the mesh. The four-phonon rates are sampled at random, so the lifetime and share of a mode that is scattered mostly that way can be far off.", "The grains' walls are taken to scatter every phonon.", "The heat capacity and the diffusivity too are the vibrations' alone.", "The supercells' electrons are smeared by 0.2 eV, which weakens any anomaly that comes from the Fermi surface.", "Wavevectors q are in the reciprocal axes of the conventional cell."], "caution": "Some of these results are doubtful; see the notes after them.", "structure": {"cell": {"a": 3.8}, "sites": [["Rh", "4a", 0, 0, 0]], "relaxed_in": "r²SCAN", "starting_structure": "a measured one from the Crystallography Open Database"}, "values": {"conductivity_W_per_m_K": 18, "isotopically_pure_conductivity_W_per_m_K": 18, "conductivity_in_100_nm_grains_W_per_m_K": 14, "lattice_thermal_diffusivity_mm2_per_s": 5.9, "isochoric_heat_capacity_MJ_per_m3_K": 2.97, "heat_carriers": {"median_free_path_nm": 16, "median_speed_km_per_s": 2.4, "median_lifetime_ps": 5.4, "percent_of_heat_capacity_that_carries_half_the_heat": 11}, "frequency_below_which_heat_is_carried_cm-1": {"50%": 142, "90%": 186}, "percent_of_heat_by_frequency_cm-1": {"0 to 50": 7, "50 to 75": 3, "75 to 100": 6, "100 to 125": 16, "125 to 150": 28, "150 to 175": 25, "175 to 200": 9, "200 to 225": 6}, "percent_of_heat_by_branch": {"1": 32, "2": 33, "3": 35}, "modes_that_carry_the_most_heat": [{"branch": 3, "at": "q = (2/31, 0, 0)", "equivalent_wavevectors": 6, "frequency_cm-1": 34, "speed_km_per_s": 5.9, "lifetime_ps": 100, "percent_of_heat": 2.0}, {"branch": 3, "at": "q = (1/31, 1/31, 1/31)", "equivalent_wavevectors": 8, "frequency_cm-1": 32, "speed_km_per_s": 6.5, "lifetime_ps": 33, "percent_of_heat": 1.1}, {"branch": 3, "at": "q = (6/31, 4/31, 2/31)", "equivalent_wavevectors": 48, "frequency_cm-1": 124, "speed_km_per_s": 4.9, "lifetime_ps": 8.8, "percent_of_heat": 0.7}, {"branch": 3, "at": "q = (7/31, 5/31, 3/31)", "equivalent_wavevectors": 48, "frequency_cm-1": 147, "speed_km_per_s": 4.4, "lifetime_ps": 9.8, "percent_of_heat": 0.6}, {"branch": 3, "at": "q = (9/31, 3/31, 1/31)", "equivalent_wavevectors": 48, "frequency_cm-1": 147, "speed_km_per_s": 4.2, "lifetime_ps": 10, "percent_of_heat": 0.6}, {"branch": 3, "at": "q = (8/31, 4/31, 2/31)", "equivalent_wavevectors": 48, "frequency_cm-1": 144, "speed_km_per_s": 4.2, "lifetime_ps": 10.0, "percent_of_heat": 0.6}, {"branch": 3, "at": "q = (5/31, 5/31, 3/31)", "equivalent_wavevectors": 24, "frequency_cm-1": 130, "speed_km_per_s": 4.9, "lifetime_ps": 15, "percent_of_heat": 0.6}, {"branch": 3, "at": "q = (7/31, 5/31, 1/31)", "equivalent_wavevectors": 48, "frequency_cm-1": 137, "speed_km_per_s": 4.3, "lifetime_ps": 8.9, "percent_of_heat": 0.6}], "heat_capacity_weighted_anharmonic_linewidth_percent_of_frequency": 0.92, "cubic_forces_at_classical_thermal_displacements_percent_of_harmonic": 21, "four_phonon_percent_of_heat_carrying_phonons_scattering": 40, "tunnelling_percent_of_conductivity": 0}, "ground_state": {"method": "r²SCAN", "program": "dft", "energy_above_hull_meV_per_atom": 0, "magnetic_order": "none"}, "notes_on_the_results": {"notes": ["Its phonons live so long that scattering by electrons, which is left out, may well dominate. So the conductivity may be several times too high, and fall too fast with temperature.", "The conductivity would be 16% lower in the relaxation-time approximation.", "Our own correction for the longest sound waves, which phono3py's mesh samples poorly, gives 2% of the conductivity.", "No value is given without four-phonon scattering, since it came out over three times as high or unphysical, as can happen where a mode has almost no three-phonon decay on the mesh.", "A separate calculation of its harmonic spectrum, by frozen waves, found no imaginary mode at its own wavevectors.", "The remaining notes are on the crystal's structure and ground state.", "Learned potentials relaxed some other structures of this formula and put them higher, and DFT didn't calculate them, so one may still be lower."]}, "run_times": {"this_property": ["Drawing of randomly displaced supercells: 1 s on 4 vCPUs (AMD EPYC).", "r²SCAN single point, 70 runs: from 12 s (16 atoms, 90 k-points) to 2.2 min (30 atoms, 128 k-points) on 16 vCPUs, summing to 44 min.", "phono3py and FourPhonon, phonon Boltzmann transport with three-phonon scattering and randomly sampled four-phonon processes, after a fit of force constants to given forces (1 atom, 29,791 three-phonon q-points): 4.5 min on 16 vCPUs (Intel Xeon).", "Together these used 13 vCPU-hours."]}}